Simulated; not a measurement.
{"formula": "YNi5Al", "space_group": "Pnma", "property": "magnetic ground state among collinear orders", "method": {"name": "r²SCAN", "program": "dft", "known_error": "On metals of V to Ni other than oxides and halides in our tests, it told rightly whether a magnet has a net moment or is an antiferromagnet in 82 of 96, made strong magnets' net moments 14% too large on average, and gave moments to 13 of 22 that have no magnetic order. Its competing phases and elements may have used any of our builds. Put on one zero, their energies agreed within 0.13 meV per atom in nine of ten, but about one magnetic run in fifty ended in another state."}, "notes": ["The moments are spins alone, and a site's is that within a sphere whose radius is about 0.4 of its atom's shortest bond.", "A label such as Ni2 counts that element's sites, in the structure's order.", "Plain r²SCAN's moments in the antiferromagnetic metals that we tested were about right where the measured ones are large, but 1 to 2 μB too high where those are about 2 μB or less. Plain r²SCAN also gives moments, small or large, to many metals that have no magnetic order."], "caution": "Some of these results are doubtful; see the notes after them.", "values": {"magnetic_order": "antiferromagnetic", "kind_of_order_is_decided_in_this_method": false, "net_moment_μB_per_formula_unit": 0.0, "site_moments_μB": {"Ni2": [0.37, -0.37], "Ni3": [0.14, -0.14], "Ni4": [0.21, -0.21]}, "list_of_orders": [{"order": "the ground state's order (spins opposed in none of the Ni4–Ni4 pairs at 2.33 Å and all at 3.99 Å)", "energy_meV_per_magnetic_atom": -0.2}, {"order": "parallel spins", "energy_meV_per_magnetic_atom": 0}, {"order": "spins opposed in all of the Ni4–Ni4 pairs at 2.33 Å and half at 3.99 Å", "energy_meV_per_magnetic_atom": 0.5}, {"order": "no moments", "energy_meV_per_magnetic_atom": 2.7}]}, "structure": {"cell": {"a": 7.828, "b": 4.742, "c": 9.919}, "sites": [["Y", "4c", 0.2471, 0.25, 0.0589], ["Ni", "4c", 0.0942, 0.25, 0.5162], ["Ni", "4c", 0.1868, 0.25, 0.7493], ["Ni", "4c", 0.4512, 0.25, 0.5945], ["Ni", "8d", 0.0661, 0.0046, 0.3057], ["Al", "4c", 0.3583, 0.25, 0.3588]], "relaxed_in": "r²SCAN", "starting_structure": "a calculated one from the Alexandria database"}, "ground_state": {"method": "r²SCAN", "program": "dft", "energy_above_hull_meV_per_atom": 39}, "notes_on_the_results": {"notes": ["By their coarse meshes of k-points, the list's energies can be several meV off.", "The magnetic order is undecided, since the lowest states are too close to rank with confidence. One of them has a net moment of 0.7 μB per formula unit, and the values are for another. Spins are parallel out to 3.91 Å, and opposed in all of the Ni4–Ni4 pairs at 3.99 Å and in none at 4.07 Å. The spins form alternating (001) layers, 5.0 Å apart. DFT often gives a metal weak moments that the real one lacks, so this one's may not be real.", "This is the lowest state found from 62 collinear starts. The list's distances and energies, per magnetic atom, are from rougher runs with fewer k-points, on the structure relaxed from parallel spins. With the full k-points, and relaxed only where that promised a gain, this state lies 0.6 meV per magnetic atom below parallel spins. Relaxing this order promised next to no gain, so its structure is the one to which the parallel start relaxed. The atoms that count as magnetic here are 3/5 of the Ni."]}}